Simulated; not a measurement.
{"formula": "Ni2W(CN)8", "space_group": "I4/mcm", "property": "vacancy", "of": {"defect": "Ni vacancy", "charge": 0}, "method": {"name": "r²SCAN supercell, relaxed in a fixed cell", "program": "dft", "known_error": "In 25 pure metals the vacancy's energy was 0.3 eV from the measured one on average and up to 1.1 eV off, and five vacancies other than O's in compounds with a gap were 0.2 to 1.1 eV too low; no alloy or metallic compound was checked, and of magnetic compounds only two oxides, whose O vacancies were 0.3 and 0.9 eV too high."}, "notes": ["It is in a supercell of 76 atoms that repeats every 10.9 Å.", "Only the neutral defect was calculated, though in a crystal with a gap a charged one may cost less.", "The values leave out spin–orbit coupling.", "The remaining notes are on the crystal's structure and ground state.", "The gap in r²SCAN is typically 20 to 30% too narrow, by our tests."], "caution": "Some of these results are doubtful; see the notes after them.", "values": {"formation_energy_with_its_atom_put_in_its_element_eV": 5.0, "the_same_with_no_atom_moved_eV": 5.7, "element_as": "ferromagnetic fcc Ni (space group Fm-3m)", "change_of_net_moment_muB": 2.0}, "structure": {"cell": {"a": 10.865, "c": 12.64}, "sites": [["Ni", "8h", 0.1852, 0.6852, 0], ["W", "4a", 0, 0, 0.25], ["C", "32m", 0.0658, 0.1492, 0.3452], ["N", "32m", 0.1061, 0.2252, 0.3992]], "relaxed_in": "r²SCAN", "starting_structure": "a measured one from the Crystallography Open Database"}, "ground_state": {"method": "r²SCAN", "program": "dft", "energy_above_hull_meV_per_atom": 420, "magnetic_order": "none"}, "notes_on_the_results": {"notes": ["Relaxing moves the nearest atoms: 4 N by 0.08 to 0.75 Å outwards. That counts only the distance from the site, and the whole move is up to 1.21 Å. The distances that shorten by 0.4 Å or more, to under 3.6 Å, are 2 C–N from 3.70 to 3.19 Å. Further out, 2 C move by 0.6 Å.", "The crystal's gap in r²SCAN is 1.18 eV, and the vacancy leaves 2.0 empty states about 0.1 eV above the valence band.", "Many real oxides, nitrides and halides trap a hole on one or two anions beside a cation's vacancy, and a functional without exact exchange tends to spread it. So such a vacancy's empty levels may lie much deeper in the gap, and nothing here shows that it is a shallow acceptor.", "A learned potential (PET-OMat) gave DFT its first guess. It also pushed the atoms around this vacancy to look for other minima, and the lowest that it reached in that way led DFT to the form that counts. Such a search can miss a still lower one. Three further starting structures for DFT had a new bond between two of the vacancy's anions. Those gave no clearly lower form. Also relaxed: the same site from a starting structure with bonded anions, 0.09 eV higher (its largest move is N's 0.85 Å and its shortest new contact is N–N at 1.30 Å); the same site from its first guess, 0.09 eV higher (its largest move is N's 0.72 Å); the same site from a starting structure with bonded anions, 0.42 eV higher (its largest move is N's 1.10 Å and its shortest new contact is N–N at 1.25 Å); the same site from a starting structure with bonded anions, 2.52 eV higher.", "The crystal lies above a mixture that has elemental Ni, so Ni's chemical potential in it may be above the element's, which would raise the energy by as much."]}, "run_times": {"this_property": ["The learned potential PET-OMat, relaxations of a supercell with a vacancy (75 atoms, 1 defect position): 69 s on 16 vCPUs (Intel Xeon).", "r²SCAN relaxation in a fixed cell, 12 runs (4 k-points): from 13 s (75 atoms, 5 steps) to 59 s (75 atoms, spin-polarised, 2 steps) on 16 vCPUs, summing to 7.2 min.", "r²SCAN single point, 23 runs: from 8 s (38 atoms, 54 k-points) to 2.6 min (75 atoms, 3×3×3 k-mesh, spin-polarised) on 16 vCPUs, summing to 17 min.", "Together these used 6.7 vCPU-hours.", "Its runs, timed or not, include those on the perfect crystal, but not any shared ones behind its element's energy."]}}